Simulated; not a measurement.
{"formula": "ScZrRuCu", "space_group": "P4mm", "property": "relaxed structure and formation energy", "method": {"name": "r²SCAN", "program": "dft", "known_error": "On alloys and other crystals with few anions or none in our tests, it missed measured formation enthalpies by 0.05 eV per atom and volumes by 1.5% on average. Its competing phases and elements may have used any of our builds. Put on one zero, their energies agreed within 0.13 meV per atom in nine of ten, but about one magnetic run in fifty ended in another state."}, "notes": ["A learned potential took the relaxation's first steps, and DFT finished it. No distortion of lower symmetry was looked for, except any that an order of spins or orbitals brings, so the crystal may be unstable against one.", "The hull is built from a list of measured and predicted phases of these elements, in the same method. Most of those were relaxed by a learned potential and then loosely by DFT, which in a few left the potential's cell as it was.", "In our tests the cohesive energies of 22 transition metals missed by 0.4 eV per atom on average, and a compound carries its elements' errors in proportion.", "The states at the Fermi level are averaged over about 0.1 eV.", "Our list of phases has no other structure of this formula, so none was compared."], "structure": {"cell": {"a": 3.249, "c": 6.48}, "sites": [["Sc", "1a", 0, 0, 0], ["Zr", "1a", 0, 0, 0.4913], ["Ru", "1b", 0.5, 0.5, 0.2551], ["Cu", "1b", 0.5, 0.5, 0.7489]], "relaxed_in": "r²SCAN", "before_relaxation": {"source": "a calculated one from the Alexandria database", "space_group": "P4mm", "cell": {"a": 3.259, "c": 6.573}, "sites": [["Sc", "1a", 0, 0, 0], ["Zr", "1a", 0, 0, 0.4898], ["Ru", "1b", 0.5, 0.5, 0.2519], ["Cu", "1b", 0.5, 0.5, 0.749]]}}, "values": {"formation_energy_eV_per_atom": -0.447, "energy_above_hull_meV_per_atom": 48, "cohesive_energy_eV_per_atom": 5.42, "band_gap_eV": 0.0, "states_at_fermi_level_per_eV_per_atom": 0.68, "unenhanced_sommerfeld_coefficient_mJ_per_K2_per_mol_of_atoms": 1.6, "density_g_per_cm3": 7.3, "volume_Å3_per_atom": 17.1, "magnetic_order": "none", "dimensions_of_bonding": 3, "is_polar": true, "nearest_neighbours_Å": {"Zr–Ru": 2.76, "Sc–Cu": 2.82}, "neighbours": {"Sc": "4 Cu at 2.82 Å, 4 Ru at 2.83 Å, 2 Zr at 3.18 and 3.30 Å and 4 Sc at 3.25 Å", "Zr": "4 Ru at 2.76 Å, 4 Cu at 2.84 Å, 2 Sc at 3.18 and 3.30 Å and 4 Zr at 3.25 Å", "Ru": "4 Zr at 2.76 Å, 4 Sc at 2.83 Å, 2 Cu at 3.20 and 3.28 Å and 4 Ru at 3.25 Å", "Cu": "4 Sc at 2.82 Å, 4 Zr at 2.84 Å, 2 Ru at 3.20 and 3.28 Å and 4 Cu at 3.25 Å"}, "lowest_mixture_of_other_formulas": [{"formula": "ScCu", "space_group": "Pm-3m", "share_of_atoms": 0.5, "formation_energy_eV_per_atom": -0.27, "structure_is_from": "the Materials Project"}, {"formula": "ZrRu", "space_group": "Pm-3m", "share_of_atoms": 0.5, "formation_energy_eV_per_atom": -0.72, "structure_is_from": "the Materials Project"}], "energy_above_that_mixture_meV_per_atom": 48}, "notes_on_the_results": {"notes": ["The formation energy is relative to hcp Sc (ferromagnetic in r²SCAN, unlike the real metal; the moments lower that metal by about 40 meV per Sc atom), ω-Zr (lower in r²SCAN than its usual form), hcp Ru and fcc Cu.", "No lower state came from starting with parallel or opposed spins."]}, "run_times": {"relaxation_and_ground_state": ["The learned potential PET-MAD, first guess at the structure, which DFT may not use (4 atoms): 12 s on 4 vCPUs (AMD EPYC).", "r²SCAN single point, 15 runs: from 8 s (4 atoms, 128 k-points, spin-polarised) to 32 s (8 atoms, 256 k-points, spin-polarised, light settings) on 4 vCPUs (AMD EPYC), summing to 3.8 min.", "r²SCAN relaxation (4 atoms, 512 k-points, 5 steps): 15 s on 4 vCPUs (AMD EPYC).", "r²SCAN relaxation (4 atoms, 3,072 k-points, 6 steps): 17 s on 16 vCPUs (AMD EPYC).", "r²SCAN single point with band energies (4 atoms, 648 k-points, bands at 269 k-points): 16 s on 4 vCPUs (AMD EPYC).", "Together these used 22 vCPU-minutes."]}}